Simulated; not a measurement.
{"film": "amorphous InGaZnO₄ (cooled at 3 K/ps)", "defect": "one H in an oxygen vacancy", "method": "Plane-wave PAW DFT in VASP 6.6.1, with the potentials In_d, Ga_d_GW, Zn, O and H, at 450 eV, in a periodic amorphous cell of about 72 metal atoms, made self-consistent at the one k-point (¼, ¼, ¼). Each run begins with a rough one in PBEsol, which in a charged cell gives a BRMIX warning, as it starts from neutral atoms. Every run is a single point at a structure that r²SCAN relaxed in our DFT code, in a cell that a learned potential had quenched. A defect's structure is a minimum from a search about one site. It needn't be the lowest there, nor its charge the stable one. The cell has one defect for about 100 O, and a uniform background cancels any charge. Its O are matched to the perfect film's by the least movement, which also names any vacant site, and a distance from the defect is from the nearest of that site and its H. r²SCAN and LAK are meta-GGAs, and HSE06 is a screened hybrid. A quadrupole coupling, as NMR sees it, is C_Q = eQV_zz/h, where V_zz is the largest principal value in size of the electric field gradient at the nucleus, with the atoms at rest and no spin. η is that tensor's asymmetry, from 0 to 1, and near 1 the sign of C_Q means little. Q is 2.85783 for ²H, −25.58 for ¹⁷O, 772 for ¹¹⁵In, 107 for ⁷¹Ga and 122 for ⁶⁷Zn, in mb (Pyykkö, Mol. Phys. 116, 1328, 2018), the last good to 8%. The cores are frozen, so their polarisation is left out. The atoms described are any H, any hydroxyl's O, the nearest metal to any H on metal and, where electrons are trapped, the nearby metal or pair of metals whose spheres gain most s electrons in r²SCAN. Beside an H, those must also match the metals that hold the electrons in our DFT code. If that leaves no O or no metal, the most changed one is added, which is that within 4 Å whose 1s level the defect moves most, up or down. In, Ga and Zn count as bonded to O within 2.65, 2.35 and 2.5 Å, and to H within 2.45, 2.2 and 2.25, and H to O within 1.3.", "film's_making": "The film is modelled by 8 cubic, periodic and stoichiometric cells of 168 atoms, with no surface and no hydrogen of their own. A learned potential cooled each from a melt, at 3 K/ps from 1,900 to 700 K, at no pressure. r²SCAN relaxed the cells to zero pressure, though a cube keeps a shear stress of about 1 GPa, and aged them: it put a vacancy (neutral, and +2) or a proton at each O, or a hydride beside each metal atom, relaxed, undid that and relaxed again, and kept any form that was over 0.04 eV lower with no O–O or metal–metal bond. A wider search can still find lower ones. A sputtered or ALD film isn't made so, and its structure may differ.", "known_errors": "Against PySCF's r²SCAN with all electrons in 11 small molecules, the gradients at In, Ga and Zn were on average 10 to 12% too small with the usual potentials, and 2 to 4% with semicore ones, which free the next s and p shells. With either they were about 4% too small at O, and 3% too large at H. In four cells of amorphous InGaZnO₄, semicore potentials raised In's by 10%, Ga's by 9% and Zn's by 4%. No value here is corrected for that. In five defects' cells with the usual potentials, a cutoff of 600 eV or four k-points moved an element's in r²SCAN by under 1% on average. No larger cell was tried, and no second code has repeated a film.", "lab_check": "Against seven measured couplings of Zn, Ga and O in crystalline oxides and hydroxides, r²SCAN's median miss was 20%, which misses our bar of 15%, LAK's 20% and HSE06's 18%. r²SCAN's were 20 to 26% too small at three Ga, 43% at the one Zn, and up to 17% too large at three O. With semicore potentials, which we tried afterwards, its median miss was 18%. We found none at In or H, or in a film.", "series": "Quadrupole couplings: single H atoms in oxygen vacancies in amorphous InGaZnO₄ (cooled at 3 K/ps)", "cell": {"name": "cell 4, site 108", "atoms_with_no_defect": "In24 Ga24 Zn24 O96", "side_Å": 12.76, "film's_density_g/cm³": 5.88}, "charge": "−1", "hydrogen_is": "H on metal", "metals_about_the_vacant_site_in_the_perfect_film": "GaZn3", "atoms_within_4_Å_of_the_defect_or_described_below,_by_their_numbers_in_this_cell,_xyz_in_Å": "the vacant site: 0.92 0.26 0.38; H 167: 0.00 0.00 0.00; Zn 69: 0.40 -1.47 -0.43; Ga 35: -1.89 0.38 -0.49; Ga 37: 0.61 0.86 2.30; In 17: 1.96 2.09 0.46; O 123: -1.09 2.04 -0.79; O 97: -1.64 -1.57 -0.94; Zn 50: 3.25 -1.27 0.45; O 75: 2.86 -0.82 -1.38; O 85: -0.20 -0.78 2.78; O 72: 1.66 -2.48 0.92; O 121: 1.98 2.15 -1.67; O 112: -2.78 0.28 1.08; O 166: -0.14 0.13 -3.01; Zn 67: 0.08 2.02 -2.30; Zn 68: -2.06 -1.10 2.24; O 105: 3.94 1.43 -0.12; O 136: -0.83 1.93 2.68; O 157: 1.03 -2.80 -1.65; Zn 70: 1.02 -2.33 2.74; O 78: 3.77 -0.67 2.21; Ga 34: -1.70 -0.96 -2.94; Ga 25: 3.35 0.87 -2.12; O 96: -2.83 0.26 -2.13; O 143: 1.62 1.16 3.88; O 145: 1.55 3.86 1.60; Zn 66: -2.67 1.95 2.03; Zn 52: 4.52 1.07 1.77", "about_this_form": ["Its H is bonded as at charge +1, and metals nearby trap the two further electrons. Except in Ga-rich films with no In, such forms nearly always lie over their site's form at +1 in HSE06, even with the Fermi level at the conduction edge."], "nuclei": [{"nucleus": "²H of atom 167", "is": "an H on metal", "neighbours_(and_how_many_O_each_metal_has)": "Zn at 1.58 Å (3 O), Ga at 1.99 Å (4 O); nearest O at 2.45 and 2.46 Å", "C_Q_MHz": {"r²SCAN": 0.056, "LAK": 0.058, "HSE06": 0.057}, "η": {"r²SCAN": 0.41, "LAK": 0.41, "HSE06": 0.42}}, {"nucleus": "¹⁷O of atom 145", "is": "the most changed O within 4 Å", "neighbours_(and_how_many_O_each_metal_has)": "Ga at 1.83 Å (4 O), In at 2.15 Å (3 O), In at 2.21 Å (6 O)", "from_the_defect_Å": 3.85, "in_the_perfect_film": "Ga at 1.86 Å (4 O), In at 2.07 Å (5 O), In at 2.22 Å (6 O)", "moved_from_there_Å": 0.15, "in_the_perfect_film_in_r²SCAN": {"C_Q_MHz": 5.46, "η": 0.33}, "C_Q_MHz": {"r²SCAN": 6.23, "LAK": 5.86, "HSE06": 6.47}, "η": {"r²SCAN": 0.48, "LAK": 0.47, "HSE06": 0.48}}, {"nucleus": "⁶⁷Zn of atom 69", "is": "the nearest metal to an H on metal", "neighbours": "O at 1.92, 2.10 and 2.11 Å; H at 1.58 Å; nearest metal Ga at 2.94 Å", "from_the_defect_Å": 1.58, "in_the_perfect_film": "O at 1.94, 1.95, 2.03 and 2.09 Å; nearest metal Zn at 2.67 Å", "moved_from_there_Å": 0.21, "in_the_perfect_film_in_r²SCAN": {"C_Q_MHz": 30.9, "η": 0.14}, "C_Q_MHz": {"r²SCAN": -37.6, "LAK": -38.3, "HSE06": -39.0}, "η": {"r²SCAN": 0.87, "LAK": 0.88, "HSE06": 0.84}}, {"nucleus": "¹¹⁵In of atom 17", "is": "a metal with a share of the trapped electrons", "neighbours": "O at 2.13, 2.15 and 2.16 Å; nearest metal Ga at 2.60 Å", "from_the_defect_Å": 2.11, "in_the_perfect_film": "O at 2.07, 2.11, 2.11, 2.18 and 2.34 Å; nearest metal Zn at 2.95 Å", "moved_from_there_Å": 1.69, "s_electrons_gained_in_r²SCAN": 0.16, "in_the_perfect_film_in_r²SCAN": {"C_Q_MHz": 245, "η": 0.76}, "C_Q_MHz": {"r²SCAN": -342, "LAK": -349, "HSE06": -360}, "η": {"r²SCAN": 0.79, "LAK": 0.77, "HSE06": 0.78}}, {"nucleus": "⁷¹Ga of atom 37", "is": "a metal with a share of the trapped electrons", "neighbours": "O at 1.84, 1.89 and 1.90 Å; nearest metal In at 2.60 Å", "from_the_defect_Å": 2.03, "in_the_perfect_film": "O at 1.81, 1.84, 1.85 and 1.89 Å; nearest metal Ga at 3.10 Å", "moved_from_there_Å": 0.33, "s_electrons_gained_in_r²SCAN": 0.08, "in_the_perfect_film_in_r²SCAN": {"C_Q_MHz": 14.5, "η": 0.87}, "C_Q_MHz": {"r²SCAN": -15.5, "LAK": -17.3, "HSE06": -15.8}, "η": {"r²SCAN": 0.41, "LAK": 0.36, "HSE06": 0.41}}], "other_atoms_within_4_Å": {"columns": "the atom (and its neighbours), its distance from the defect in Å, C_Q in MHz in the perfect film in r²SCAN, the same here in r²SCAN, LAK and HSE06, and η here in r²SCAN", "rows": ["Ga 35 (4 O and 1 H, was 4 O) 1.99 34.8 24.7 24.6 25.5 0.54", "O 123 (GaZn2) 2.45 5.82 4.71 4.34 4.90 0.43", "O 97 (Ga3Zn) 2.46 -2.76 -3.11 -2.98 -3.26 0.21", "Zn 50 (4 O) 2.78 -25.1 -29.3 -29.8 -30.4 0.82", "O 75 (Ga2Zn) 2.83 5.56 4.84 4.56 5.01 0.33", "O 85 (GaZn3) 2.84 1.84 -2.16 -2.08 -2.20 0.61", "O 72 (InZn3) 2.89 1.78 1.39 1.22 1.51 0.58", "O 121 (InGaZn2) 2.99 3.34 -1.79 -1.74 -1.87 0.81", "O 112 (GaZn2) 2.99 3.44 3.71 3.50 3.85 0.52", "O 166 (Ga2Zn) 3.02 5.17 4.77 4.54 4.90 0.09", "Zn 67 (4 O) 3.06 -21.9 16.9 17.3 17.2 0.81", "Zn 68 (4 O) 3.23 10.2 14.7 15.0 15.0 0.18", "O 105 (In2GaZn) 3.27 2.14 3.74 3.43 3.94 0.69", "O 136 (Ga2Zn) 3.34 4.93 5.06 4.72 5.22 0.47", "O 157 (In2GaZn) 3.41 2.19 2.04 1.99 2.04 0.46", "Zn 70 (4 O) 3.51 16.6 15.2 15.5 15.5 0.96", "O 78 (InZn3) 3.51 3.22 3.99 3.77 4.13 0.57", "Ga 34 (5 O) 3.53 17.2 -19.9 -20.0 -20.5 0.33", "Ga 25 (5 O) 3.54 -11.1 -10.9 -11.1 -11.4 0.23", "O 96 (Ga3) 3.55 5.16 5.39 5.02 5.62 0.25", "O 143 (In2Ga) 3.68 4.28 2.40 2.23 2.56 0.18", "Zn 66 (4 O) 3.88 -19.4 -18.1 -18.2 -18.9 0.45", "Zn 52 (4 O) 3.94 17.6 19.4 19.9 19.7 0.48"]}, "run_times": ["r²SCAN ground state, with core levels and field gradients, in VASP, 2 runs (168 atoms): 633 to 926 s each on 16 vCPUs (AMD EPYC, Intel Xeon).", "LAK ground state, with core levels and field gradients, in VASP (168 atoms): 1,985 s on 16 vCPUs (Intel Xeon).", "HSE06 ground state, with core levels and field gradients, in VASP (168 atoms): 2,772 s on 16 vCPUs (Intel Xeon)."]}